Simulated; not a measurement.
{"formula": "Rb2Mn(HPO4)(H2PO4)F2", "space_group": "P2_1", "property": "electric field gradients and quadrupole couplings", "method": {"name": "r²SCAN+U (U = 1.7 eV on Mn)", "program": "dft", "known_error": "In our tests on 74 crystals, none a known magnet or with a U, 83 quadrupole couplings lay typically 10% from the measured ones, but small ones can be far off, and in four salts with nearly degenerate d orbitals Fe's Mössbauer splittings were mostly 1.6 to 3 times too large."}, "notes": ["The gradients are for atoms at rest. Vzz is the tensor's principal value of largest size. A coupling is the size of eQVzz/h, for the isotope's tabulated quadrupole moment Q (Stone, IAEA, INDC(NDS)-0833, 2021). A site's number counts its element's sites in the structure's order.", "The gradients are those of the magnetic state, whose order, uneven filling of the orbitals or slight distortion can give a site a gradient or an asymmetry that the structure's symmetry forbids. Where it makes a site's atoms differ, the largest is given. An NQR line leaves out the hyperfine field of that order, which would split it.", "Our tests had no ²H. Where water or a CH₃, NH₃ or NH₄ group turns, a measured coupling is an average, and can be far smaller.", "The remaining notes are on the crystal's structure and ground state.", "In our tests on oxides, the gap in r²SCAN with a U missed measured ones by 0.5 eV on average, and was about as often too wide as too narrow.", "r²SCAN+U can choose the wrong magnetic order, or give one to a crystal that really has none."], "caution": "Some of these results are doubtful; see the notes after them.", "values": {"sites": {"Rb1": {"Vzz_1e21_V_per_m2": -2.29, "asymmetry": 0.02, "isotope": "87Rb", "quadrupole_coupling_size_MHz": 7.4, "highest_NQR_line_MHz": 3.7}, "Rb2": {"Vzz_1e21_V_per_m2": -2.62, "asymmetry": 0.25, "isotope": "87Rb", "quadrupole_coupling_size_MHz": 8.46, "highest_NQR_line_MHz": 4.27}, "Mn": {"Vzz_1e21_V_per_m2": -3.1, "asymmetry": 0.5, "Vzz_axis": "at 89° to its shortest bond (to F)", "isotope": "55Mn", "quadrupole_coupling_size_MHz": 24.7, "highest_NQR_line_MHz": 7.1}, "H1": {"Vzz_1e21_V_per_m2": 1.08, "asymmetry": 0.18, "isotope": "2H", "quadrupole_coupling_size_MHz": 0.075, "highest_NQR_line_MHz": 0.059}, "H2": {"Vzz_1e21_V_per_m2": 2.22, "asymmetry": 0.18, "isotope": "2H", "quadrupole_coupling_size_MHz": 0.153, "highest_NQR_line_MHz": 0.122}, "H3": {"Vzz_1e21_V_per_m2": 2.74, "asymmetry": 0.16, "isotope": "2H", "quadrupole_coupling_size_MHz": 0.19, "highest_NQR_line_MHz": 0.15}, "P1": {"Vzz_1e21_V_per_m2": 3.57, "asymmetry": 0.21}, "P2": {"Vzz_1e21_V_per_m2": -2.94, "asymmetry": 0.99}, "O1": {"Vzz_1e21_V_per_m2": 8.9, "asymmetry": 0.22, "isotope": "17O", "quadrupole_coupling_size_MHz": 5.51, "highest_NQR_line_MHz": 1.64}, "O2": {"Vzz_1e21_V_per_m2": 10.6, "asymmetry": 0.51, "isotope": "17O", "quadrupole_coupling_size_MHz": 6.55, "highest_NQR_line_MHz": 1.88}, "O3": {"Vzz_1e21_V_per_m2": 11.5, "asymmetry": 0.93, "isotope": "17O", "quadrupole_coupling_size_MHz": 7.11, "highest_NQR_line_MHz": 1.9}, "O4": {"Vzz_1e21_V_per_m2": 11.0, "asymmetry": 0.91, "isotope": "17O", "quadrupole_coupling_size_MHz": 6.83, "highest_NQR_line_MHz": 1.83}, "O5": {"Vzz_1e21_V_per_m2": 8.56, "asymmetry": 0.21, "isotope": "17O", "quadrupole_coupling_size_MHz": 5.3, "highest_NQR_line_MHz": 1.58}, "O6": {"Vzz_1e21_V_per_m2": 8.5, "asymmetry": 0.17, "isotope": "17O", "quadrupole_coupling_size_MHz": 5.26, "highest_NQR_line_MHz": 1.57}, "O7": {"Vzz_1e21_V_per_m2": 9.79, "asymmetry": 0.36, "isotope": "17O", "quadrupole_coupling_size_MHz": 6.06, "highest_NQR_line_MHz": 1.77}, "O8": {"Vzz_1e21_V_per_m2": 9.63, "asymmetry": 0.33, "isotope": "17O", "quadrupole_coupling_size_MHz": 5.96, "highest_NQR_line_MHz": 1.75}, "F1": {"Vzz_1e21_V_per_m2": 10.5, "asymmetry": 0.11}, "F2": {"Vzz_1e21_V_per_m2": 10.4, "asymmetry": 0.08}}}, "structure": {"cell": {"a": 7.401, "b": 7.879, "c": 8.584, "beta": 114.71}, "sites": [["Rb", "2a", 0.1312, 0, 0.4426], ["Rb", "2a", 0.1349, 0.8265, 0.9397], ["Mn", "2a", 0.4996, 0.1606, 0.2476], ["H", "2a", 0.022, 0.658, 0.2526], ["H", "2a", 0.2891, 0.3765, 0.5659], ["H", "2a", 0.2889, 0.4488, 0.0596], ["P", "2a", 0.3168, 0.2954, 0.8637], ["P", "2a", 0.3249, 0.5224, 0.3696], ["O", "2a", 0.1561, 0.1774, 0.7436], ["O", "2a", 0.1629, 0.6426, 0.244], ["O", "2a", 0.2066, 0.428, 0.9349], ["O", "2a", 0.21, 0.3943, 0.4376], ["O", "2a", 0.4159, 0.3886, 0.7641], ["O", "2a", 0.422, 0.4336, 0.2679], ["O", "2a", 0.477, 0.2066, 0.0195], ["O", "2a", 0.4792, 0.6164, 0.5228], ["F", "2a", 0.2323, 0.1081, 0.1631], ["F", "2a", 0.233, 0.7147, 0.6651]], "relaxed_in": "r²SCAN+U (U = 1.7 eV on Mn)", "starting_structure": "a calculated one from the Materials Project"}, "ground_state": {"method": "r²SCAN+U", "program": "dft", "energy_above_hull_meV_per_atom": 0, "magnetic_order": "ferromagnetic", "kind_of_order_is_decided_in_this_method": false}, "notes_on_the_results": {"notes": ["By Löwdin's projections, Mn's d orbitals hold 4.91 electrons, and dxy + dx²−y² − (dxz + dyz)/2 − dz² is −0.46, with z along the axis of Vzz. These counts move charge from anions to cations, so they compare only between sites with like neighbours, and to about 0.03 electron. A positive imbalance makes Vzz more positive, but uneven p orbitals, which aren't counted, often outweigh it.", "Where the asymmetry is near 1, Vzz's sign and axis say little.", "The remaining notes are on the crystal's structure and ground state.", "The magnetic order is undecided, since the lowest states are too close to rank with confidence.", "The gap depends on the order: in r²SCAN+U and on the same k-points, another state, with opposed spins and no net moment, has a gap that is 0.06 eV wider.", "The electrons with a U may settle in several states, and this is the lowest that a search found in this cell."]}, "run_times": {"this_property": ["r²SCAN+U single point with electric field gradients (36 atoms, 120 k-points, spin-polarised): 73 s on 16 vCPUs (AMD EPYC).", "r²SCAN+U single point (36 atoms, 120 k-points, spin-polarised): 5.9 min on 16 vCPUs (Intel Xeon).", "Together these used 1.9 vCPU-hours."]}}